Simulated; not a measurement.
{"formula": "PdBe", "space_group": "Pm-3m", "property": "surface energy and work function", "of": {"face": "(1 1 0)", "termination": "PdBe, with PdBe at 1.99 Å beneath it as cut"}, "method": {"name": "r²SCAN on a slab", "program": "dft", "known_error": "In our r²SCAN tests, work functions were 0.2 eV too low on average and up to 0.7 (37 faces of 16 crystals), and five elements' mean surface energies within 21% of measurement; compounds' are untested."}, "notes": ["The surface stress is rough: in our test on one face of a metal, it went from 0.8 to 1.9 N/m with the mesh and the thickness.", "The cut breaks 35.8 Pd–Be (2.44 Å), 17.9 Be–Be (2.81 Å) and 17.9 Pd–Pd (2.81 Å) bonds per nm², for the two new faces together.", "The slab is bare and stoichiometric. A learned potential (PET-OMat) chose its cut and starting positions, from which r²SCAN relaxed it. A reconstruction may have been missed, and no other thickness was tried."], "structure": {"cell": {"a": 2.812}, "sites": [["Pd", "1a", 0, 0, 0], ["Be", "1b", 0.5, 0.5, 0.5]], "relaxed_in": "r²SCAN", "starting_structure": "a measured one from the Crystallography Open Database", "slab": {"atoms": 16, "thickness_A": 15.9, "surface_cell": {"a": 2.81, "b": 3.98, "gamma": 90.0}}}, "values": {"surface_energy_J_per_m2": 1.79, "work_function_eV": 5.07, "tensile_surface_stress_averaged_over_directions_N_per_m": 3.0, "outer_atoms_move_out_from_slab_middle_A": {"Pd": -0.04, "Be": -0.01}}, "ground_state": {"method": "r²SCAN", "program": "dft", "energy_above_hull_meV_per_atom": 0, "magnetic_order": "none"}, "run_times": {"this_property": ["The learned potential PET-OMat, first guess at the structure, which DFT may not use (2 atoms): 8 s on 4 vCPUs (AMD EPYC).", "The learned potential PET-OMat, screening and relaxations of candidate slabs, 3 runs (at most 112 atoms): from 16 s (1 face) to 43 s (7 faces) on 16 vCPUs (Intel Xeon), summing to 76 s.", "r²SCAN relaxation in a fixed cell, 2 runs (cell with vacuum): 18 s (16 atoms, 130 k-points, 5 steps) and 47 s (24 atoms, 91 k-points, 4 steps) on 4 vCPUs.", "r²SCAN single point, 4 runs: from 13 s (4 atoms, 4,800 k-points) to 1.7 min (16 atoms, 280 k-points, cell with vacuum) on 4 vCPUs, summing to 3.3 min.", "r²SCAN relaxation in a fixed cell, 3 runs (cell with vacuum): from 11 s (12 atoms, 169 k-points, 4 steps) to 57 s (40 atoms, 60 k-points, 5 steps) on 16 vCPUs (AMD EPYC), summing to 83 s.", "r²SCAN single point, 4 runs: from 10 s (2 atoms, 9,600 k-points) to 43 s (4 atoms, 4,480 k-points) on 4 vCPUs (AMD EPYC), summing to 1.8 min.", "r²SCAN single point, 2 runs (cell with vacuum): 21 s (20 atoms, 196 k-points) and 55 s (40 atoms, 112 k-points) on 16 vCPUs (AMD EPYC).", "Together these used 88 vCPU-minutes.", "These runs were for 5 cuts of its faces together."]}}